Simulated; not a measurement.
{"formula": "MgO", "space_group": "Fm-3m", "property": "the optical frequencies, with the atoms that move in each", "method": {"name": "lattice dynamics at Γ, starting from the crystal as relaxed in r²SCAN0", "program": "our DFT code", "run_in": "r²SCAN0", "as_run": ["Our DFT code calculated the vibrations at Γ by perturbation theory in r²SCAN0, for the relaxed crystal."], "in_general": "The harmonic frequencies at the zone centre of the primitive cell are calculated in the ground state's own method and magnetic order, for a metal or an insulator. They leave out the longitudinal shift, anharmonicity and the rest of the zone, so they can't show that a crystal is stable. Against 15 or more crystals' measurements, r²SCAN's and HSE06's highest frequency was typically 2 or 3% off, more if soft. Our DFT code gives the force constants, or VASP the forces on displaced atoms, from which our own scripts take them. The scripts impose the crystal's symmetry and the acoustic sum rule, and find the modes."}, "notes": ["Our DFT code calculated the vibrations at Γ by perturbation theory in r²SCAN0, for the relaxed crystal."], "values": {"lowest_optical_vibration_at_Γ_in_cm⁻¹": 414, "highest_vibration_at_Γ_without_the_longitudinal_shift_in_cm⁻¹": 414}, "structure": {"cell": {"a": 4.175}, "sites": [["Mg", "4a", 0, 0, 0], ["O", "4b", 0.5, 0.5, 0.5]], "relaxed_in": "r²SCAN0", "starting_structure": "a measured one from the Crystallography Open Database"}, "notes_on_the_results": {"notes": ["Optical vibrations at Γ in cm⁻¹: 414 (×3). Its kinetic energy is 60% O and 40% Mg. In a polar crystal these are the transverse frequencies.", "Each element's frequency in cm⁻¹, if one of its atoms moved in every primitive cell, all in step, with the other atoms held, as a root mean square over sites and directions: Mg 261 and O 321. That leaves out the forces between an atom and its own copies, the nearest 3.0 Å away, so an atom that moved alone could be far faster. The root mean square of all the frequencies at Γ, with the three acoustic ones as zero, is 292 cm⁻¹."]}, "run_times": {"this_calculation": ["Our DFT code, r²SCAN0 DFPT Γ-point phonons with their ground state (2 atoms, 8×8×8 k-mesh): 8 s on 16 vCPUs (Intel Xeon)."]}}